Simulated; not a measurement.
{"formula": "Ba2MgIn2", "space_group": "C2/m", "property": "plasma frequency and Fermi velocity", "method": {"name": "r²SCAN", "program": "The DFT code and BoltzTraP2 26.3.1", "known_error": "In our tests on 28 metals, its plasma frequencies missed the measured ones by 13% in the median and were mostly too high, most of all in the magnets Fe and FeSn, at 1.7 and 2.6 times the measured."}, "notes": ["BoltzTraP2 interpolated the bands from 1214 irreducible k-points. The sums over the Fermi surface are at 300 K, without spin–orbit coupling. The plasma frequency is Drude's, unscreened. All electrons are taken to have one mean free path λ, which isn't calculated. Correlations that make electrons heavier are left out."], "structure": {"cell": {"a": 12.191, "b": 5.38, "c": 12.513, "beta": 116.91}, "sites": [["Ba", "4i", 0.0876, 0, 0.3865], ["Ba", "4i", 0.3155, 0, 0.8292], ["Mg", "4i", 0.3604, 0, 0.1383], ["In", "4i", 0.0798, 0, 0.941], ["In", "4i", 0.3876, 0, 0.3902]], "relaxed_in": "r²SCAN", "starting_structure": "a calculated one from the Alexandria database"}, "values": {"plasma_frequency_eV": 2.18, "rms_fermi_velocity_1e5_m_per_s": 3.17, "resistivity_times_mean_free_path_1e-16_ohm_m2": 34.6, "lowest_plasma_frequency_eV": 1.81, "highest_plasma_frequency_eV": 2.58, "resistivity_times_mean_free_path_along_best_axis_1e-16_ohm_m2": 25.4, "resistivity_times_mean_free_path_along_worst_axis_1e-16_ohm_m2": 48.8}, "ground_state": {"method": "r²SCAN", "program": "dft", "energy_above_hull_meV_per_atom": 35, "magnetic_order": "none"}, "notes_on_the_results": {"notes": ["The plasma frequency is 2.58 eV along b, 2.09 along [10−1] and 1.81 at 3° from [101], with a root mean square of 2.18. On their own k-mesh, these sums have 0.66 states per eV and atom at the Fermi level.", "The resistivity times λ is 25.4 × 10⁻¹⁶ Ω m² along b, 37.3 at 6° from [10−1] and 48.8 at 4° from [101], with a harmonic mean of 34.6."]}, "run_times": {"this_property": ["r²SCAN single point with band energies, 7 runs (10 atoms, 128 k-points): from 13 s (bands at 69 k-points) to 54 s (bands at 1,214 k-points) on 16 vCPUs (AMD EPYC), summing to 3.0 min.", "BoltzTraP2, band interpolation and Boltzmann transport, 4 runs (10 atoms, 6 bands): from 2 s (69 irreducible k-points) to 6 s (1,214 irreducible k-points) on 4 vCPUs (AMD EPYC), summing to 13 s.", "Together these used 48 vCPU-minutes."]}}